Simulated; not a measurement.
{"formula": "MnP4O11", "space_group": "P2_1/c", "property": "magnetic ordering temperature, exchange couplings and magnons", "method": {"name": "r²SCAN+U (U = 1.7 eV on Mn) fit to collinear orders' energies, with a classical Monte Carlo", "program": "The DFT code and UppASD 6.0.2", "known_error": "On oxides and fluorides with a U it was mostly too low, and came within a quarter of the measured ordering temperature for 7 of 9 in our first test but only 1 of 11 in a second, where it gave 0.1 to 2 times the measured one, and it was far too high for a ferromagnetic iodide."}, "notes": ["These values belong to the calculated collinear order, which may well not be the real one, and another order would have others.", "The couplings are from the energies of collinear orders, with the relaxed crystal held. 14 runs were made, in cells of up to 128 atoms. The k-meshes have 6 to 12 points.", "The Curie–Weiss temperature is much rougher than an ordering temperature, and can have the wrong sign where couplings compete.", "A coupling's neighbours are the number of such pairs that an atom of its first site has, on average.", "With the same couplings, quantum spins S would have mean-field and Curie–Weiss temperatures (S + 1)/S times as large as these classical ones.", "With a U the couplings and magnons may still be too strong. Classical spins order too low, which can hide that in the temperature.", "The remaining notes are on the crystal's structure and ground state.", "In our tests on oxides of divalent Mn or Ni, the gap in r²SCAN with a U was mostly too narrow, by up to 1.8 eV.", "r²SCAN+U can choose the wrong magnetic order, or give one to a crystal that really has none."], "caution": "Some of these results are doubtful; see the notes after them.", "values": {"neel_temperature_K": 0.52, "mean_field_temperature_K": 1.8, "curie_weiss_temperature_K": -1.8, "model_keeps_the_order": true, "magnon_bandwidth_meV": 0.19, "fastest_magnon_speed_km_per_s": 0.17, "mean_spins_with_what_they_induce_μB": {"Mn": 5.0}, "chief_couplings": [{"pair": "Mn–Mn", "distance_Å": 5.37, "neighbours": 1, "spins": "opposed", "J_meV": -0.06}, {"pair": "Mn–Mn", "distance_Å": 6.26, "neighbours": 2, "spins": "opposed", "J_meV": -0.2}]}, "structure": {"cell": {"a": 8.284, "b": 12.501, "c": 11.423, "beta": 131.36}, "sites": [["Mn", "4e", 0.0086, 0.469, 0.2368], ["P", "4e", 0.0006, 0.7113, 0.4001], ["P", "4e", 0.3445, 0.5035, 0.1598], ["P", "4e", 0.3508, 0.1517, 0.1007], ["P", "4e", 0.3504, 0.6672, 0.732], ["O", "4e", 0.0018, 0.6023, 0.3521], ["O", "4e", 0.0368, 0.1926, 0.6885], ["O", "4e", 0.1661, 0.2172, 0.0695], ["O", "4e", 0.2115, 0.5316, 0.1984], ["O", "4e", 0.2242, 0.7334, 0.578], ["O", "4e", 0.2209, 0.6047, 0.751], ["O", "4e", 0.2598, 0.0131, 0.5001], ["O", "4e", 0.2915, 0.0829, 0.9746], ["O", "4e", 0.4644, 0.0933, 0.26], ["O", "4e", 0.4849, 0.1017, 0.7643], ["O", "4e", 0.4873, 0.7435, 0.3625]], "relaxed_in": "r²SCAN+U (U = 1.7 eV on Mn)", "starting_structure": "a measured one from the Crystallography Open Database"}, "ground_state": {"method": "r²SCAN+U", "program": "dft", "energy_above_hull_meV_per_atom": 0, "magnetic_order": "antiferromagnetic", "kind_of_order_is_decided_in_this_method": false}, "notes_on_the_results": {"notes": ["They are fitted to E = −Σ J e·e over pairs of unit vectors, so a positive J favours parallel spins. There are 7 couplings, out to 8.3 Å, which take in those of longer bonds. Of the couplings, 5 are too small to tell from none, and taken as none. The fit misses the energies by 0.02 meV per spin, where those energies span 0.49 meV per spin.", "All of one atom's couplings add up to: Mn +0.47 meV. In such a sum each counts as positive where it favours this order. In the model, parallel spins lie 0.47 meV per spin above this order, with the structure held.", "In the model this order is stable against every small turn, so no spiral, canting or other order lies lower.", "In one direction its order has next to no stiffness, since its layers or chains are hardly coupled or since couplings cancel, and a lone layer or chain of such spins never quite orders. So the Monte Carlo's figure is only an estimate: the temperature at which the order spreads across the finite sample that was simulated, or across one of its layers. Whether and where the real crystal orders would depend on its anisotropy and on quantum fluctuations, which are left out.", "The magnons are from linear spin-wave theory without anisotropy. The long waves' speed in the slowest direction couldn't be settled.", "The remaining notes are on the crystal's structure and ground state.", "The magnetic order is undecided, since the lowest states are too close to rank with confidence.", "The gap depends on the order: in r²SCAN+U and on the same k-points, another state, with a net moment of 2.5 μB per formula unit, has a gap that is 0.07 eV narrower."]}, "run_times": {"this_property": ["r²SCAN+U single point, 14 runs (spin-polarised): from 26 s (64 atoms, 12 k-points) to 77 s (128 atoms, 6 k-points) on 16 vCPUs (AMD EPYC), summing to 11 min.", "UppASD, classical Heisenberg Monte Carlo temperature scan with the model's ground state and spin waves (4 spins and 6 couplings per cell, supercells of some thousands of spins): 21 s on 16 vCPUs (Intel Xeon).", "Together these used 2.9 vCPU-hours."]}}